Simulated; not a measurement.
{"formula": "Sr2Al2GeO7", "space_group": "P2_1", "property": "relaxed structure and formation energy", "method": {"name": "r²SCAN", "program": "dft", "known_error": "On oxides and halides in our tests, it missed measured formation enthalpies by 0.07 eV per atom and volumes by 1% on average. Its competing phases and elements may have used any of our builds. Put on one zero, their energies agreed within 0.13 meV per atom in nine of ten, but about one magnetic run in fifty ended in another state."}, "notes": ["A learned potential took the relaxation's first steps, and DFT finished it. No distortion of lower symmetry was looked for, except any that an order of spins or orbitals brings, so the crystal may be unstable against one.", "The hull is built from a list of measured and predicted phases of these elements, in the same method. Most of those were relaxed by a learned potential and then loosely by DFT, which in a few left the potential's cell as it was.", "A label such as Sr1 counts that element's sites, in the structure's order.", "The formation energy is relative to fcc Sr (ferromagnetic in r²SCAN, unlike the real metal; the moments lower that metal by about 8 meV per Sr atom), fcc Al, diamond Ge and O₂ molecules.", "Our list of phases has no other structure of this formula, so none was compared.", "The gap in r²SCAN is typically 20 to 30% too narrow, by our tests."], "values": {"formation_energy_eV_per_atom": -3.016, "energy_above_hull_meV_per_atom": 0, "cohesive_energy_eV_per_atom": 5.89, "band_gap_eV": 4.32, "gap_is_direct": false, "least_direct_gap_eV": 4.49, "density_g_per_cm3": 4.1, "volume_Å3_per_atom": 13.97, "magnetic_order": "none", "dimensions_of_bonding": 3, "is_polar": true, "nearest_neighbours_Å": {"Al–O": 1.72, "Ge–O": 1.72, "Sr–O": 2.48}, "neighbours": {"Sr1": "8 O at 2.55 to 2.97 Å [distorted SrO₈ square antiprism]", "Sr2": "8 O at 2.48 to 3.18 Å", "Al1 and Al2": "4 O at 1.72 to 1.79 Å [AlO₄ tetrahedron, angles 101 to 118°]", "Ge": "4 O at 1.72 to 1.78 Å [GeO₄ tetrahedron, angles 102 to 117°]", "O1": "1 Al at 1.72 Å and 3 Sr (1 at 2.48, 1 at 2.55 and 1 at 2.59 Å)", "O2": "1 Ge at 1.72 Å and 3 Sr (1 at 2.55, 1 at 2.67 and 1 at 2.72 Å)", "O3 and O5": "1 Ge at 1.77 to 1.78 Å, 1 Al at 1.78 to 1.79 Å (Ge–O–Al 118 to 119°) and 2 Sr (1 at 2.60 and 1 at 2.97 to 3.18 Å)", "O4": "2 Al at 1.75 and 1.78 Å (119° apart) and 2 Sr at 2.58 and 2.78 Å", "O6": "2 Al at 1.75 and 1.77 Å (120° apart) and 2 Sr at 2.58 and 2.96 Å", "O7": "1 Ge at 1.75 Å, 1 Al at 1.78 Å (Ge–O–Al 131°) and 2 Sr at 2.57 Å"}, "shortest_distances_of_other_pairs_Å": {"Al–Al": 3.04, "Al–Ge": 3.05, "Sr–Al": 3.23, "Sr–Ge": 3.3, "Sr–Sr": 3.62}, "lowest_mixture_of_other_formulas": [{"formula": "Sr2Al6O11", "space_group": "Pnnm", "share_of_atoms": 0.528, "formation_energy_eV_per_atom": -3.332, "structure_is_from": "the Materials Project"}, {"formula": "SrGeO3", "space_group": "P-1", "share_of_atoms": 0.278, "formation_energy_eV_per_atom": -2.521, "structure_is_from": "the Materials Project"}, {"formula": "Sr2GeO4", "space_group": "Pna2_1", "share_of_atoms": 0.194, "formation_energy_eV_per_atom": -2.746, "structure_is_from": "the Materials Project"}], "energy_above_that_mixture_meV_per_atom": -23}, "structure": {"cell": {"a": 5.337, "b": 7.921, "c": 7.93, "beta": 90.72}, "sites": [["Sr", "2a", 0.0058, 0, 0.3988], ["Sr", "2a", 0.0176, 0.3219, 0.0749], ["Al", "2a", 0.4681, 0.5225, 0.8949], ["Al", "2a", 0.4991, 0.6673, 0.25], ["Ge", "2a", 0.4644, 0.8097, 0.6082], ["O", "2a", 0.2101, 0.0236, 0.111], ["O", "2a", 0.2135, 0.3069, 0.3924], ["O", "2a", 0.3114, 0.7452, 0.4184], ["O", "2a", 0.3182, 0.335, 0.8236], ["O", "2a", 0.3187, 0.0051, 0.6519], ["O", "2a", 0.3237, 0.5744, 0.0874], ["O", "2a", 0.3295, 0.6747, 0.7572]], "relaxed_in": "r²SCAN", "before_relaxation": {"source": "a guess, made by putting other elements into another crystal's structure, and relaxing or resizing it with learned potentials", "space_group": "P2_1", "cell": {"a": 5.344, "b": 7.918, "c": 7.927, "beta": 90.55}, "sites": [["Sr", "2a", 0.0063, 0, 0.3995], ["Sr", "2a", 0.0155, 0.3205, 0.075], ["Al", "2a", 0.4672, 0.5209, 0.8943], ["Al", "2a", 0.4985, 0.6655, 0.2489], ["Ge", "2a", 0.4645, 0.8082, 0.607], ["O", "2a", 0.2111, 0.0222, 0.1107], ["O", "2a", 0.2138, 0.3063, 0.3944], ["O", "2a", 0.3107, 0.7445, 0.4175], ["O", "2a", 0.3178, 0.3328, 0.8247], ["O", "2a", 0.3191, 0.0036, 0.6523], ["O", "2a", 0.3216, 0.5734, 0.0868], ["O", "2a", 0.3288, 0.6725, 0.7556]]}}, "notes_on_the_results": {"notes": ["Through its 8 O, Sr1 shares a face with 1 Sr, edges with 4 Sr, 1 Al and 2 Ge, and corners with 5 Al and 2 Ge. Through its 8 O, Sr2 shares a face with 1 Sr, edges with 4 Sr, 2 Al and 1 Ge, and corners with 6 Al and 1 Ge. Through its 4 O, Al1 shares edges with 3 Sr, and corners with 3 Sr, 2 Al (Al–O–Al 119 to 120°) and 1 Ge. Through its 4 O, Al2 shares corners with 8 Sr, 2 Al (Al–O–Al 119 to 120°) and 2 Ge. Through its 4 O, Ge shares edges with 3 Sr, and corners with 3 Sr and 3 Al.", "The relaxed crystal is itself among the listed phases, one built by analogy with a form of Sr₂Al₂SiO₇.", "No moments survive from a start with parallel spins.", "The band gap is indirect, from the zone-boundary point k = (0.5, 0, 0) to Γ. The least direct gap lies at Γ. Here k is in the reciprocal axes of the conventional cell."]}, "run_times": {"relaxation_and_ground_state": ["The learned potential PET-MAD, first guess at the structure, which DFT may not use (24 atoms): 17 s on 4 vCPUs (AMD EPYC).", "r²SCAN single point (24 atoms, 24 k-points, spin-polarised): 33 s on 4 vCPUs (AMD EPYC).", "r²SCAN single point (24 atoms, 126 k-points): 18 s on 16 vCPUs (AMD EPYC).", "r²SCAN relaxation (24 atoms, 24 k-points, 5 steps): 10 s on 16 vCPUs (AMD EPYC).", "r²SCAN single point with band energies, 2 runs (24 atoms, 24 k-points): 13 s (bands at 25 k-points) and 17 s (bands at 74 k-points) on 16 vCPUs (AMD EPYC).", "r²SCAN single point with band energies (24 atoms, 24 k-points, bands at 15 k-points): 23 s on 4 vCPUs (AMD EPYC).", "Together these used 20 vCPU-minutes."]}}